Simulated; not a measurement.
{"formula": "Mg4Co2In5", "space_group": "P2/m", "property": "magnetic moments under pressure", "method": {"name": "r²SCAN, from cells of slightly less and more volume with the shape and atoms relaxed, at 0 K", "program": "dft", "known_error": "In our tests of r²SCAN on three strongly magnetic metals, the net moment's fall with pressure was within 12% of the measured one in two of them, but three times too small in YFe₂, and in 29 crystals whose d ln m/d ln V was 1 or more, another meta-GGA found no magnetic order in half, and typically differed by a factor of two in the rest."}, "notes": ["The remaining notes are on the crystal's structure and ground state.", "r²SCAN puts the magnetic metals Cr, Fe and Co too low in energy beside many of their compounds, so one that has been made can seem unstable, most of all where that element is among its competing phases.", "r²SCAN can give a metal moments that are too large, or that the real one lacks, and can choose the wrong order."], "values": {"log_moment_slope_with_log_volume": 0.77, "hydrostatic_bulk_modulus_GPa": 54.5}, "structure": {"cell": {"a": 7.547, "b": 3.205, "c": 9.232, "beta": 94.18}, "sites": [["Mg", "2m", 0.2816, 0, 0.5658], ["Mg", "2m", 0.3126, 0, 0.1542], ["Co", "2n", 0.4376, 0.5, 0.3833], ["In", "1b", 0, 0.5, 0], ["In", "2n", 0.0567, 0.5, 0.333], ["In", "2n", 0.3498, 0.5, 0.8513]], "relaxed_in": "r²SCAN", "starting_structure": "a calculated one from the Alexandria database"}, "ground_state": {"method": "r²SCAN", "program": "dft", "energy_above_hull_meV_per_atom": 98, "magnetic_order": "antiferromagnetic"}, "notes_on_the_results": {"notes": ["With 2% less and more volume (steps of 0.02 in ln V), and the shape and atoms relaxed, in the same magnetic order, the pressure changes by +1.14 and −1.04 GPa, which is a bulk modulus of 54.5 GPa. Each 1% of volume changes a by 0.30%, b by 0.43% and c by 0.26%, and the angles too.", "The integral of the spin density's size, which is 0.37 μB per atom, changes by −1.56% when squeezed and by +1.53% when stretched, so d ln m/d ln V is 0.77."]}, "run_times": {"this_property": ["r²SCAN relaxation in a fixed cell, 9 runs (22 atoms, 192 k-points, spin-polarised): from 67 s (2 steps) to 4.9 min (3 steps) on 16 vCPUs (Intel Xeon), summing to 24 min."]}}